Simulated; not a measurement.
{"formula": "CaLaNiFeO6", "space_group": "Pc", "property": "plasma frequency and Fermi velocity", "method": {"name": "r²SCAN+U (U = 2.4 eV on Ni and 2.5 eV on Fe)", "program": "The DFT code and BoltzTraP2 26.3.1", "known_error": "In our tests on 28 metals, its plasma frequencies missed the measured ones by 13% in the median and were mostly too high, most of all in the magnets Fe and FeSn, at 1.7 and 2.6 times the measured."}, "notes": ["BoltzTraP2 interpolated the bands from 1845 irreducible k-points. The sums over the Fermi surface are at 300 K, without spin–orbit coupling. The plasma frequency is Drude's, unscreened. All electrons are taken to have one mean free path λ, which isn't calculated. Correlations that make electrons heavier are left out.", "These figures depend on the U, and this method can leave a real Mott insulator metallic.", "These are the figures of the magnetic order that is given, and can change much with that order.", "The remaining notes are on the crystal's structure and ground state.", "r²SCAN+U can choose the wrong magnetic order, or give one to a crystal that really has none."], "caution": "Some of these results are doubtful; see the notes after them.", "values": {"plasma_frequency_eV": 0.46, "rms_fermi_velocity_1e5_m_per_s": 1.81, "resistivity_times_mean_free_path_1e-16_ohm_m2": 462, "lowest_plasma_frequency_eV": 0.42, "highest_plasma_frequency_eV": 0.5, "resistivity_times_mean_free_path_along_best_axis_1e-16_ohm_m2": 406, "resistivity_times_mean_free_path_along_worst_axis_1e-16_ohm_m2": 559, "spin_polarisation_of_current_percent": 100}, "structure": {"cell": {"a": 5.405, "b": 5.4, "c": 9.333, "beta": 125.29}, "sites": [["Ca", "2a", 0, 0.2135, 0], ["La", "2a", 0.4894, 0.2725, 0.5005], ["Ni", "2a", 0.7422, 0.2516, 0.2498], ["Fe", "2a", 0.2431, 0.2501, 0.7508], ["O", "2a", 0.0037, 0.4606, 0.7875], ["O", "2a", 0.0567, 0.0215, 0.2815], ["O", "2a", 0.4146, 0.4732, 0.2128], ["O", "2a", 0.4817, 0.0312, 0.7196], ["O", "2a", 0.5572, 0.2576, 0.9939], ["O", "2a", 0.9408, 0.2375, 0.5064]], "relaxed_in": "r²SCAN+U (U = 2.4 eV on Ni and 2.5 eV on Fe)", "starting_structure": "a calculated one from the Materials Project"}, "ground_state": {"method": "r²SCAN+U", "program": "dft", "energy_above_hull_meV_per_atom": 0, "magnetic_order": "ferromagnetic"}, "notes_on_the_results": {"notes": ["The plasma frequency is 0.50 eV at 3° from a, 0.46 along b and 0.42 at 3° from the normal to the ab plane, with a root mean square of 0.46.", "The resistivity times λ is 406 × 10⁻¹⁶ Ω m² at 3° from a, 446 along b and 559 at 3° from the normal to the ab plane, with a harmonic mean of 462.", "The mean plasma frequency is 0.46 eV for the majority spin and 0.00 eV for the minority spin, which add in squares. In these sums the two spins have 0.03 and 0.00 states per eV and atom. With one relaxation time, the current's spin polarisation is 100%, in favour of the majority spin.", "In this method it has few carriers, whose number rests on a slight overlap of the bands, so these figures are only rough.", "The remaining notes are on the crystal's structure and ground state.", "The crystal comes out as a metal with its U, which suits insulators: a U favours moments, and an order of charges or orbitals that would open a gap can be missed."]}, "run_times": {"this_property": ["r²SCAN+U single point with band energies, 11 runs (20 atoms, 392 k-points, spin-polarised): from 89 s (bands at 104 k-points) to 3.0 min (bands at 320 k-points) on 16 vCPUs (AMD EPYC), summing to 26 min.", "BoltzTraP2, band interpolation and Boltzmann transport, 4 runs (20 atoms, 6 bands): from 3 s (104 irreducible k-points) to 14 s (1,845 irreducible k-points) on 4 vCPUs (Intel Xeon), summing to 24 s.", "Together these used 6.8 vCPU-hours."]}}